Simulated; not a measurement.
{"formula": "Si", "space_group": "Fd-3m", "property": "a dopant's or impurity's charge states, levels and formation energy", "of": {"defect": "Mg on Si's site"}, "series": ["Guests on Si's site in Si (Fd-3m)", "Mg on Si's site in different crystals"], "results": {"r²SCAN": {"method": {"name": "r²SCAN supercell at one k-point, searched from several starting structures in PBEsol, corrected for its size, and set against HSE06's band edges, with the energies of the states that are stable or nearly so from a larger supercell of 128 atoms at four k-points", "program": "VASP 6.6.1 for the supercells and the alignment of the band edges, and our DFT code for the host's permittivities, gap in HSE06 and competing phases, with our own scripts for the search, the relaxations and the size correction", "known_error": "As it's run here, against 16 measured levels of s and p elements on a site (12 in Si or Ge), this method was 0.09 eV off on average, or 7% of the gap (34% at worst), where guessing mid-gap is 31% off. That passed our mark. It gave no value for 2 more. The tests of the method as it's run here weren't blind: the calculation, and our rules for which values count, were refined after results on those cases had been seen, though nothing was fitted to them. Formation energies were checked only for 8 interstitial 3d metals in Si, and were 0.43 eV (16%) from measured ones on average, and mostly too low.", "formation_energies": "They are VASP's, all raised by 0.01 eV, which is our DFT code's difference from it on single points at a charge of −1, each with its own elements. That is because VASP's PAW files here are lighter."}, "values": {"host_band_gap_in_HSE06_eV": 1.14, "stable_charges": null, "transition_levels": [{"charges": "0/-1", "above_valence_band_eV": null, "below_conduction_band_eV": null}, {"charges": "-1/-2", "above_valence_band_eV": 1.03, "below_conduction_band_eV": 0.11}], "formation_energy_with_fermi_level_at_valence_band_top_eV": {"0": null, "-1": 3.65, "-2": 4.68}, "formation_energy_with_fermi_level_in_mid_gap_eV": null, "growth_for_these_energies": {"favours_the_defect": "most", "chemical_potentials_from_elements_at_0_K_eV": {"Mg": -0.31, "Si": 0.0}, "in_equilibrium_with": ["solid Mg₂Si from the Materials Project"]}, "unpaired_electrons": {"0": 0, "-1": 1, "-2": 0}}, "bader_charges": {"method": "Bader's partition of r²SCAN's density in our DFT code, on VASP's structures and spins, in units of e. They are usually much smaller than formal charges.", "doubt": "For this defect, or for many in silicon, our DFT code warned of the partition, or left some electrons in basins without a nucleus. So all these charges may be far off.", "by_the_cell's_charge": {"+1": {"guest": 1.48, "atom_that_it_replaces": 0.0, "nearest_neighbours": [{"element": "Si", "count": 4, "mean_charge": -0.4, "in_the_perfect_crystal": 0.0}]}, "−1": {"guest": 1.51, "atom_that_it_replaces": 0.0, "nearest_neighbours": [{"element": "Si", "count": 4, "in_the_perfect_crystal": 0.0}]}, "−2": {"guest": 1.53, "atom_that_it_replaces": 0.0, "nearest_neighbours": [{"element": "Si", "count": 4, "mean_charge": 0.02, "in_the_perfect_crystal": 0.0}]}}}, "second_code": {"method": "Our DFT code repeated the stable states in r²SCAN as single points on VASP's structures and spins, with its own PAW files and its own energies of the elements. It then searched each for a lower electronic state, with the spin free and the atoms held. The structures, the band edges, any change in a larger supercell and any hydrogen-like estimate are taken from the first calculation, so those aren't checked.", "levels_above_valence_band": {"(−1/−2)": {"VASP_eV": 1.03, "dft_eV": 1.02, "difference_as_percent_of_the_gap": -1.0}}, "search_by_charge": {"+1": "It found no state more than 0.05 eV lower.", "−1": "It found no state more than 0.05 eV lower.", "−2": "It found no state more than 0.05 eV lower."}}}, "HSE06": {"method": {"name": "HSE06 supercell at one k-point, with the atoms relaxed from where r²SCAN left them after a search in PBEsol, and also from where the other hybrid did, and corrected for its size, with r²SCAN's changes of energy in a larger supercell of 128 atoms at four k-points", "program": "Our DFT code, after the semilocal runs in VASP 6.6.1, with our own scripts for the search, the relaxations and the size correction", "known_error": "As it's run here, against 18 measured levels of s and p elements on a site (13 in Si or Ge), this method was 0.08 eV off on average, or 9% of the gap (36% at worst), and mostly too high, where guessing mid-gap is 32% off. That passed our mark. The tests of the method as it's run here weren't blind: the calculation, and our rules for which values count, were refined after results on those cases had been seen, though nothing was fitted to them."}, "values": {"host_band_gap_eV": 1.14, "stable_charges": null, "transition_levels": [{"charges": "0/-1", "above_valence_band_eV": null, "below_conduction_band_eV": null}, {"charges": "-1/-2", "above_valence_band_eV": 0.92}]}}, "DD-RSH-CAM": {"method": {"name": "DD-RSH-CAM supercell at one k-point, with the atoms relaxed from where r²SCAN left them after a search in PBEsol, and also from where the other hybrid did, and corrected for its size, with r²SCAN's changes of energy in a larger supercell of 128 atoms at four k-points", "program": "Our DFT code, after the semilocal runs in VASP 6.6.1, with our own scripts for the search, the relaxations and the size correction", "known_error": "As it's run here, against 16 measured levels of s and p elements on a site (13 in Si or Ge), this method was 0.10 eV off on average, or 10% of the gap (42% at worst), and mostly too high, where guessing mid-gap is 31% off. That passed our mark. It gave no value for 2 more. The tests of the method as it's run here weren't blind: the calculation, and our rules for which values count, were refined after results on those cases had been seen, though nothing was fitted to them."}, "values": {"host_band_gap_eV": 1.09, "stable_charges": null, "transition_levels": [{"charges": "0/-1", "above_valence_band_eV": null, "below_conduction_band_eV": null}, {"charges": "-1/-2", "above_valence_band_eV": 0.93, "below_conduction_band_eV": 0.16}]}}}, "explaining_quantities": {"about": "These are for the first supercell, and the charges that came out stable, except those whose energy is only an estimate. Each functional relaxes from the last one's structure, and stops once it's predicted to gain under 8 meV more (16 in r²SCAN, after its first step), so distances may be a few hundredths of an Å off its own minimum, or still the last one's. One k-point can split bonds that should be equal, by as much as 6% for a soft centre in a narrow gap, and so a splitting of that size doesn't show a real distortion. A guest's move off its site may be false too. Orbitals are Kohn–Sham ones at the supercell's one k-point, which misses the band edges, and count from that functional's own valence-band top with no correction for the cell's charge, so they aren't transition levels. The nearest atoms needn't all be bonded.", "host_band_edges_on_r²SCAN's_structure_with_the_mean_potentials_aligned": {"r²SCAN": {"valence_band_top_eV": 0.0, "conduction_band_bottom_eV": 0.79}, "HSE06": {"valence_band_top_eV": -0.26, "conduction_band_bottom_eV": 0.88}}, "host_static_permittivity_in_r²SCAN_principal_values": [11.7, 11.7, 11.7], "r²SCAN": {"moments_and_shares": "within VASP's atomic spheres", "nearest_atoms_of_the_replaced_atom_Å": {"Si": [2.35, 2.35, 2.36, 2.36]}, "by_charge": {"+1": {"is_settled": false, "no_atom_moved_in_this_functional": true, "nearest_atoms_Å": {"Si": [2.51, 2.54, 2.64, 2.65]}, "guest_off_its_site_Å": 0.13, "the_cell's_moment_μB": 1, "moment_on_the_guest_μB": 0.04, "highest_filled_orbital": {"eV": -0.04, "percent_on_the_guest": 7}, "lowest_empty_orbital": {"eV": 0.28, "percent_on_the_guest": 8}}, "-1": {"is_settled": false, "no_atom_moved_in_this_functional": true, "nearest_atoms_Å": {"Si": [2.47, 2.48, 2.52, 2.52]}, "largest_move_of_a_host_atom_Å": 0.27, "the_cell's_moment_μB": 1, "moment_on_the_guest_μB": 0.03, "highest_filled_orbital": {"eV": 0.26, "percent_on_the_guest": 5}, "lowest_empty_orbital": {"eV": 0.7, "percent_on_the_guest": 6}}, "-2": {"is_settled": false, "no_atom_moved_in_this_functional": true, "nearest_atoms_Å": {"Si": [2.45, 2.45, 2.47, 2.47]}, "guest_off_its_site_Å": 0.09, "largest_move_of_a_host_atom_Å": 0.15, "the_cell's_moment_μB": 0, "highest_filled_orbital": {"eV": 0.52, "percent_on_the_guest": 7}, "lowest_empty_orbital": {"eV": 1.24, "percent_on_the_guest": 0}}}}, "HSE06": {"moments_and_shares": "Hirshfeld's and Voronoi's, in our DFT code", "nearest_atoms_of_the_replaced_atom_Å": {"Si": [2.35, 2.35, 2.36, 2.36]}, "by_charge": {"+1": {"is_settled": false, "nearest_atoms_Å": {"Si": [2.51, 2.55, 2.68, 2.68]}, "guest_off_its_site_Å": 0.09, "largest_move_of_a_host_atom_Å": 0.38, "the_cell's_moment_μB": 1, "highest_filled_orbital": {"eV": -0.03, "percent_on_the_guest": 13}, "lowest_empty_orbital": {"percent_on_the_guest": 9}}, "0": {"is_settled": false, "nearest_atoms_Å": {"Si": [2.48, 2.49, 2.62, 2.62]}, "largest_move_of_a_host_atom_Å": 0.34, "the_cell's_moment_μB": 0, "highest_filled_orbital": {"eV": 0.03, "percent_on_the_guest": 11}, "lowest_empty_orbital": {"eV": 0.88, "percent_on_the_guest": 11}}, "-1": {"is_settled": false, "nearest_atoms_Å": {"Si": [2.47, 2.48, 2.53, 2.53]}, "largest_move_of_a_host_atom_Å": 0.25, "the_cell's_moment_μB": 1, "moment_on_the_guest_μB": 0.11, "highest_filled_orbital": {"eV": 0.27, "percent_on_the_guest": 13}, "lowest_empty_orbital": {"eV": 1.02, "percent_on_the_guest": 11}}, "-2": {"is_settled": false, "no_atom_moved_in_this_functional": true, "nearest_atoms_Å": {"Si": [2.45, 2.45, 2.47, 2.47]}, "guest_off_its_site_Å": 0.09, "largest_move_of_a_host_atom_Å": 0.15, "the_cell's_moment_μB": 0, "highest_filled_orbital": {"eV": 0.48, "percent_on_the_guest": 11}, "lowest_empty_orbital": {"eV": 1.62, "percent_on_the_guest": 1}}}}, "DD-RSH-CAM": {"moments_and_shares": "Hirshfeld's and Voronoi's, in our DFT code", "nearest_atoms_of_the_replaced_atom_Å": {"Si": [2.35, 2.35, 2.36, 2.36]}, "by_charge": {"+1": {"is_settled": false, "nearest_atoms_Å": {"Si": [2.51, 2.55, 2.67, 2.67]}, "guest_off_its_site_Å": 0.11, "largest_move_of_a_host_atom_Å": 0.37, "the_cell's_moment_μB": 1, "highest_filled_orbital": {"eV": -0.02, "percent_on_the_guest": 13}, "lowest_empty_orbital": {"eV": 0.64, "percent_on_the_guest": 13}}, "0": {"is_settled": false, "nearest_atoms_Å": {"Si": [2.47, 2.48, 2.61, 2.61]}, "guest_off_its_site_Å": 0.17, "largest_move_of_a_host_atom_Å": 0.35, "the_cell's_moment_μB": 0, "highest_filled_orbital": {"eV": 0.15, "percent_on_the_guest": 13}, "lowest_empty_orbital": {"eV": 0.81, "percent_on_the_guest": 10}}, "-1": {"is_settled": false, "nearest_atoms_Å": {"Si": [2.47, 2.48, 2.52, 2.53]}, "largest_move_of_a_host_atom_Å": 0.25, "the_cell's_moment_μB": 1, "moment_on_the_guest_μB": 0.11, "highest_filled_orbital": {"eV": 0.25, "percent_on_the_guest": 13}, "lowest_empty_orbital": {"eV": 1.04, "percent_on_the_guest": 11}}, "-2": {"is_settled": false, "no_atom_moved_in_this_functional": true, "nearest_atoms_Å": {"Si": [2.45, 2.45, 2.47, 2.47]}, "guest_off_its_site_Å": 0.09, "largest_move_of_a_host_atom_Å": 0.15, "the_cell's_moment_μB": 0, "highest_filled_orbital": {"eV": 0.5, "percent_on_the_guest": 11}, "lowest_empty_orbital": {"eV": 1.55, "percent_on_the_guest": 1}}}}}, "structure": {"host": {"relaxed_in": "r²SCAN", "relaxed_by": "our DFT code", "origin_choice": 2, "cell": {"a": 5.444}, "sites": [["Si", "8a", 0.125, 0.125, 0.125]], "starting_structure": "a measured one from the Crystallography Open Database"}, "defect_in_r²SCAN": {"supercell_vectors_Å": [[8.167, -8.167, 0.0], [8.167, 0.0, 8.167], [0.0, -8.167, 8.167]], "the_16_nearest_atoms_from_the_guest_by_charge_Å": {"+1, not settled": [["Si", 1.43, 1.42, -1.5], ["Si", -1.42, -1.42, -1.55], ["Si", -1.53, 1.58, 1.47], ["Si", 1.58, -1.53, 1.46], ["Si", -2.74, -0.01, 2.63], ["Si", -0.01, -2.74, 2.63], ["Si", 0.07, 2.79, 2.61], ["Si", 2.79, 0.07, 2.61], ["Si", -2.71, -2.71, -0.14], ["Si", -2.7, 2.76, -0.18], ["Si", 2.76, -2.7, -0.18], ["Si", 2.75, 2.75, -0.16], ["Si", 0.04, -2.69, -2.85], ["Si", -2.69, 0.03, -2.86], ["Si", 0.04, 2.73, -2.84], ["Si", 2.74, 0.04, -2.84]], "-1, not settled": [["Si", -1.36, -1.36, -1.56], ["Si", 1.37, 1.37, -1.55], ["Si", 1.51, -1.49, 1.36], ["Si", -1.49, 1.51, 1.36], ["Si", -2.75, 0.0, 2.58], ["Si", 0.0, -2.75, 2.58], ["Si", 2.77, 0.02, 2.58], ["Si", 0.02, 2.77, 2.58], ["Si", -2.7, -2.71, -0.23], ["Si", 2.72, 2.72, -0.23], ["Si", -2.72, 2.74, -0.19], ["Si", 2.74, -2.72, -0.19], ["Si", -0.01, -2.7, -2.89], ["Si", -2.7, -0.02, -2.89], ["Si", 0.04, 2.71, -2.88], ["Si", 2.71, 0.04, -2.89]], "-2, not settled": [["Si", -1.44, 1.46, 1.34], ["Si", 1.46, -1.44, 1.34], ["Si", -1.38, -1.38, -1.51], ["Si", 1.39, 1.39, -1.49], ["Si", 0.03, -2.72, 2.64], ["Si", -2.73, 0.04, 2.64], ["Si", 2.74, -0.01, 2.64], ["Si", -0.02, 2.75, 2.64], ["Si", -2.71, -2.7, -0.14], ["Si", 2.72, 2.72, -0.14], ["Si", 2.75, -2.73, -0.08], ["Si", -2.73, 2.75, -0.08], ["Si", -0.02, -2.71, -2.81], ["Si", -2.71, -0.02, -2.81], ["Si", 2.72, 0.04, -2.81], ["Si", 0.04, 2.72, -2.81]]}}}, "notes": {"on all the methods": ["Charges from +2 to −2 were calculated, in a supercell of 54 atoms whose images lie 11.5 Å apart. There, at one mean-value k-point, away from Γ, VASP relaxed 65 defect structures with PBEsol, and then, with r²SCAN, the best at each charge that the defect held. A relaxation stops, often at its first step in the second functional, once it is predicted to gain under 4 meV more in the first or 8 meV in the second (16 after its first step), and that gain is counted. One that runs out of steps may have up to 50 meV left. The size correction (after Kumagai and Oba) uses a static permittivity of 11.7. Of the structures in PBEsol, 48 began from random distortions, at charges of +1, 0, −1 and −2. Where PBEsol left other forms near the best there, the lowest few were relaxed in r²SCAN too. That stage found no clearly lower state that is counted. Since the first supercell's size can decide between close structures, two more of them, at charges of −1 and −2, were relaxed in r²SCAN in a larger one too. No clearly lower state came of that.", "That near the conduction-band bottom, and at so high a charge, (−1/−2) may not lie in the gap at all, given the error of the correction for the cell's size.", "Only the nearest neighbours are listed, so longer bonds may be left out.", "Every value leaves out spin–orbit coupling, which in r²SCAN narrows the host's gap by 0.02 eV (2%).", "The host was relaxed with its symmetry kept. On a coarser k-mesh that both codes took, VASP's gap with the supercell's PAW files differs from our DFT code's in HSE06 by +0.010 eV (+0.9%), and in DD-RSH-CAM by +0.034 eV (+3.1%).", "DD-RSH-CAM's share of exact exchange comes from the electronic permittivity in r²SCAN, and wasn't made self-consistent. Fitted to the screening in the random-phase approximation on r²SCAN's bands, its inverse range is 1.23 Å⁻¹.", "The search can still miss a lower structure. In 91 settled defects of a random sample, twelve further random starting structures at each charge that they held lowered the least energy at some Fermi level by over 0.1 eV in 11, in r²SCAN's first supercell. The median of those falls was 0.4 eV (17% of the gap), and the largest 1.9 eV. Counting unstable charges too, 27 of 424 states fell by over 0.1 eV. This record's values include no such further random structures.", "To scale any error here, 0.1 eV is 8.8% of this crystal's gap in HSE06. The tests and other runs of ours that the methods' notes cite mostly used earlier builds of the programs."], "on r²SCAN": ["Aligned by the mean electrostatic potential, HSE06's valence-band top lies 0.26 eV below r²SCAN's, and its conduction-band bottom 0.09 eV above r²SCAN's, whose gap is 0.79 eV with the supercell's settings. Unless it is said below, a deep level stays put while those edges move, so its depth changes by that edge's shift.", "With r²SCAN, VASP also relaxed the states that are stable or nearly so in a larger supercell, of 128 atoms whose images lie 15.4 Å apart, and corrected them likewise. That changed their energies by +0.19 eV at +1, +0.17 eV at 0, +0.06 eV at −1 and −0.15 eV at −2. In that cell they and the perfect crystal were last relaxed with four k-points in place of one, which by itself changed their energies by up to 0.05 eV, except that a state with a trapped or a widely spread carrier kept one, and takes that change from a state without it. The results include those changes, while the structures and the relaxation that follows a capture are the first cell's. Any other charge takes the change of the nearest one that was repeated. Counting from the valence-band top, the first cell alone gave (+1/−1) at 0.40 eV. Not all of that is settled. A still larger cell might move (−1/−2) by up to as much again, either way.", "At a charge of +1 the hole has a wide orbital made of the band's own states, so that hole's energy is counted from the valence-band top, and moves with it from r²SCAN to HSE06. It isn't clear whether one of its orbitals shifts with a band edge from r²SCAN to HSE06, which leaves its donor level (between 0.81 and 1.14 eV below the conduction-band bottom) and its acceptor level (between 0.20 and 0.60 eV above the valence-band top) unsettled.", "At a charge of −2, it has 4 Si at 2.46 Å, where Si had 4 Si at 2.36 Å. At a charge of −1, with one unpaired electron and 49% of the atoms' spin on two Si, it has 4 Si at 2.47 to 2.52 Å, where Si had 4 Si at 2.36 Å. At a charge of +1, with one unpaired electron and 53% of the atoms' spin on three Si and one Mg, it has 4 Si at 2.51 to 2.65 Å, where Si had 4 Si at 2.36 Å.", "At a charge of 0 the defect can capture a hole from the valence-band top, which frees 0.59 eV. Its luminescence isn't settled, since its level (+1/0) turns on whether one of its orbitals moves with a band edge, which is in doubt, so these numbers are only for information. The atoms then move, by 1.1 amu^½ Å in mass-weighted distance, and give 0.10 eV to phonons, so the emission peaks at 0.50 eV. By the forces that set off that motion, the phonons' mean energy is 39 meV, and so the Huang–Rhys factor is 2.5. That makes the band 0.14 eV wide at half its height in the cold, and 0.18 eV at 300 K. The two states' parabolas cross 0.63 eV up, which is the classical barrier to capture without light. Any error in HSE06's gap passes into these energies. This capture is at the level (+1/0), 0.59 eV above the valence-band top and 0.55 eV below the conduction-band bottom. That isn't among the levels above, since the state at a charge of 0 misses being stable by 0.26 eV where it comes nearest. In that state, it has 4 Si at 2.48 to 2.59 Å, where Si had 4 Si at 2.36 Å.", "The energy at a charge of +1 turns on whether one of its orbitals shifts with a band edge from r²SCAN to HSE06, so neither that nor its levels are settled. The closed shell at a charge of 0 came out unstable beside a stable open one, from whose structure it may not have been started. So a lower form or spin of it may have been missed, and its energy and levels aren't settled. That charge may be the lowest in mid-gap, so the energy there isn't settled. Whether a charge more positive than 0 is stable isn't known, since that turns on an energy that this method can't give.", "These numbers aren't settled, and are only for information. The charges that came out stable are +1, −1 and −2. With the Fermi level at the valence-band top, the formation energy came out at 3.85 eV at a charge of +2, 2.99 eV at +1 and 3.58 eV at 0. Counted from the valence-band top, the runs put the level (+1/−1) at 0.33 eV. In mid-gap the formation energy came out at 3.08 eV.", "The chemical potentials rest on energies at 0 K in r²SCAN, by our DFT code, of the elements, the host and any competing phases, each relaxed within its symmetry and searched for lower magnetic states in small cells. Those phases were picked from lists of known and predicted crystals by earlier calculations and learned potentials' estimates, so one may have been missed. Unmeasured cells that seem to be only the host with a little of the guest weren't counted."], "on HSE06": ["Our DFT code then relaxed the perfect cell and seven of the defect's structures in HSE06, on the same lattice. The perfect cell's atoms hardly moved. The valence-band top is the perfect cell's highest level, moved by HSE06's step from its k-point to the true top, and the gap of 1.1 eV is HSE06's by our DFT code.", "The study in r²SCAN has these doubts. The energy at a charge of +1 turns on whether one of its orbitals shifts with a band edge from r²SCAN to HSE06, so neither that nor its levels are settled. The closed shell at a charge of 0 came out unstable beside a stable open one, from whose structure it may not have been started. So a lower form or spin of it may have been missed, and its energy and levels aren't settled. That charge may be the lowest in mid-gap, so the energy there isn't settled. Whether a charge more positive than 0 is stable isn't known, since that turns on an energy that this method can't give. The hybrid started only from its structures and what those became in the other hybrid, so a level beside a charge of 0 isn't settled here either.", "A carrier that is widely spread in r²SCAN isn't shown to be localised in the hybrid. In so small a cell such a hole's exchange with itself and the size correction tend to make its level too deep, and it may really be shallow. The levels beside a charge of +1 aren't settled.", "A charge of +1 isn't counted, since its last carriers may belong to the host, and stay near the defect only in so small a cell. But it may be a real state of the defect.", "At each structure's end our DFT code searched for a lower electronic state, with the net spin free. The atoms were held in that search, so it can miss a state that is lower only once they have moved. At a charge of 0 the state that counts is that search's, with opposed moments and no net spin, and lies 0.06 eV below the state with no net spin from which the search began, which is part of its gain on relaxing.", "At a charge of 0 the defect was also relaxed from the structure and spin that it has in DD-RSH-CAM, which gave no clearly lower state that it holds tightly.", "With r²SCAN, VASP also relaxed the states that are stable or nearly so in a larger supercell, of 128 atoms whose images lie 15.4 Å apart, and corrected them likewise. That changed their energies by +0.19 eV at +1, +0.17 eV at 0, +0.06 eV at −1 and −0.15 eV at −2. In that cell they and the perfect crystal were last relaxed with four k-points in place of one, which by itself changed their energies by up to 0.05 eV, except that a state with a trapped or a widely spread carrier kept one, and takes that change from a state without it. HSE06 wasn't run in that cell, and its energies at those charges are given the same changes. A still larger cell might move a level by up to as much again, either way. Any other charge takes the change of the nearest one that was repeated.", "As the Fermi level rises through the gap, the defect's charge seems to go from +1 to 0, then −1, then −2. (+1/0) isn't settled, and came out 0.18 eV above the valence-band top and 0.96 eV below the conduction-band bottom. (0/−1) isn't settled, and came out 0.52 eV above the valence-band top and 0.63 eV below the conduction-band bottom. (−1/−2) lies 0.92 eV above the valence-band top and 0.22 eV below the conduction-band bottom.", "Counting from the valence-band top, the study from r²SCAN's energies, in the same gap, has (+1/−1) at 0.33 eV; (−1/−2) at 1.03 eV. Not all of that study's levels are settled.", "At a charge of −2, it has 4 Si at 2.46 Å, where Si had 4 Si at 2.36 Å. At a charge of −1, with one unpaired electron and 54% of the atoms' spin on two Si and one Mg, it has 4 Si at 2.47 to 2.53 Å, where Si had 4 Si at 2.36 Å. At a charge of 0, it has 4 Si at 2.48 to 2.62 Å, where Si had 4 Si at 2.36 Å. At a charge of +1, with one unpaired electron and 56% of the atoms' spin on three Si and one Mg, it has 4 Si at 2.51 to 2.68 Å, where Si had 4 Si at 2.36 Å.", "The defect's own relaxation in HSE06 gained 0.02 eV at +2, 0.01 eV at +1, 0.07 eV at 0, 0.01 eV at −1 and 0.00 eV at −2.", "The following capture's numbers are only for information, and aren't settled, since its level isn't. At a charge of 0 the defect can capture an electron from the conduction-band bottom, which frees 0.63 eV. The atoms then move, by 0.9 amu^½ Å in mass-weighted distance, and give 0.12 eV to phonons, so the emission peaks at 0.50 eV. By the forces that set off that motion, the phonons' mean energy is 42 meV, and so the Huang–Rhys factor is 3.0. That makes the band 0.17 eV wide at half its height in the cold, and 0.21 eV at 300 K. The two states' parabolas cross 0.51 eV up, which is the classical barrier to capture without light. Any error in HSE06's gap passes into these energies."], "on DD-RSH-CAM": ["Our DFT code then relaxed the perfect cell and seven of the defect's structures in DD-RSH-CAM, on the same lattice. The perfect cell's atoms hardly moved. The valence-band top is the perfect cell's highest level, moved by DD-RSH-CAM's step from its k-point to the true top, and the gap of 1.1 eV is DD-RSH-CAM's by our DFT code. DD-RSH-CAM's share of exact exchange falls from 100% at short range to 8% at long range, which is the inverse of the crystal's electronic permittivity, and is half way between at 0.4 Å.", "The study in r²SCAN has these doubts. The energy at a charge of +1 turns on whether one of its orbitals shifts with a band edge from r²SCAN to HSE06, so neither that nor its levels are settled. The closed shell at a charge of 0 came out unstable beside a stable open one, from whose structure it may not have been started. So a lower form or spin of it may have been missed, and its energy and levels aren't settled. That charge may be the lowest in mid-gap, so the energy there isn't settled. Whether a charge more positive than 0 is stable isn't known, since that turns on an energy that this method can't give. The hybrid started only from its structures and what those became in the other hybrid, so a level beside a charge of 0 isn't settled here either.", "A charge of +1 isn't counted, since its last carriers may belong to the host, and stay near the defect only in so small a cell. But it may be a real state of the defect.", "At each structure's end our DFT code searched for a lower electronic state, with the net spin free. The atoms were held in that search, so it can miss a state that is lower only once they have moved. For the states that count it found none more than 0.03 eV lower.", "At a charge of 0 the defect was also relaxed from the structure and spin that it has in HSE06, which gave no clearly lower state that it holds tightly.", "With r²SCAN, VASP also relaxed the states that are stable or nearly so in a larger supercell, of 128 atoms whose images lie 15.4 Å apart, and corrected them likewise. That changed their energies by +0.19 eV at +1, +0.17 eV at 0, +0.06 eV at −1 and −0.15 eV at −2. In that cell they and the perfect crystal were last relaxed with four k-points in place of one, which by itself changed their energies by up to 0.05 eV, except that a state with a trapped or a widely spread carrier kept one, and takes that change from a state without it. DD-RSH-CAM wasn't run in that cell, and its energies at those charges are given the same changes. A still larger cell might move a level by up to as much again, either way. Any other charge takes the change of the nearest one that was repeated.", "As the Fermi level rises through the gap, the defect's charge seems to go from +1 to 0, then −1, then −2. (+1/0) isn't settled, and came out 0.25 eV above the valence-band top and 0.84 eV below the conduction-band bottom. (0/−1) isn't settled, and came out 0.50 eV above the valence-band top and 0.58 eV below the conduction-band bottom. (−1/−2) lies 0.93 eV above the valence-band top and 0.16 eV below the conduction-band bottom.", "Counting from the valence-band top, the study from r²SCAN's energies, in HSE06's gap of 1.1 eV, has (+1/−1) at 0.33 eV; (−1/−2) at 1.03 eV. That puts (+1/−1) 0.81 eV and (−1/−2) 0.11 eV below HSE06's conduction-band bottom. Not all of that study's levels are settled.", "At a charge of −2, it has 4 Si at 2.46 Å, where Si had 4 Si at 2.36 Å. At a charge of −1, with one unpaired electron and 53% of the atoms' spin on two Si and one Mg, it has 4 Si at 2.47 to 2.53 Å, where Si had 4 Si at 2.36 Å. At a charge of 0, it has 4 Si at 2.47 to 2.61 Å, where Si had 4 Si at 2.36 Å. At a charge of +1, with one unpaired electron and 55% of the atoms' spin on three Si and one Mg, it has 4 Si at 2.51 to 2.67 Å, where Si had 4 Si at 2.36 Å.", "The defect's own relaxation in DD-RSH-CAM gained 0.01 eV at +2, 0.01 eV at +1, 0.01 eV at 0, 0.01 eV at −1 and 0.00 eV at −2.", "The following capture's numbers are only for information, and aren't settled, since its level isn't. At a charge of 0 the defect can capture an electron from the conduction-band bottom, which frees 0.58 eV. The atoms then move, by 1.0 amu^½ Å in mass-weighted distance, and give 0.14 eV to phonons, so the emission peaks at 0.45 eV. By the forces that set off that motion, the phonons' mean energy is 44 meV, and so the Huang–Rhys factor is 3.1. That makes the band 0.18 eV wide at half its height in the cold, and 0.22 eV at 300 K. The two states' parabolas cross 0.36 eV up, which is the classical barrier to capture without light. Any error in DD-RSH-CAM's gap passes into these energies."]}, "run_times": ["HSE06 single point, with a search for lower states, in our DFT code (54 atoms): 59 s on 8 vCPUs (AMD EPYC).", "HSE06 relaxation, with a search for lower states, in our DFT code (54 atoms): 28 s on 8 vCPUs (AMD EPYC).", "HSE06 band edges of the host in our DFT code (2 atoms): 4 s on 16 vCPUs (AMD EPYC).", "HSE06 relaxation, with a search for lower states, in our DFT code, 3 runs (54 atoms): 12 to 21 s each on one H100.", "HSE06 relaxation, with a search for lower states, in our DFT code, 4 runs (54 atoms): 14 to 25 s each on one H200.", "DD-RSH-CAM single point, with a search for lower states, in our DFT code (54 atoms): 73 s on 8 vCPUs (AMD EPYC).", "DD-RSH-CAM relaxation, with a search for lower states, in our DFT code (54 atoms): 30 s on 8 vCPUs (AMD EPYC).", "DD-RSH-CAM band edges of the host in our DFT code (2 atoms): 5 s on 16 vCPUs (AMD EPYC).", "DD-RSH-CAM relaxation, with a search for lower states, in our DFT code, 3 runs (54 atoms): 19 to 25 s each on one H200.", "DD-RSH-CAM relaxation, with a search for lower states, in our DFT code, 4 runs (54 atoms): 21 to 28 s each on one H100.", "HSE06 single point, with a search for lower states, in our DFT code (54 atoms): 9 s on one H200.", "DD-RSH-CAM single point, with a search for lower states, in our DFT code (54 atoms): 15 s on one H100.", "HSE06 single point of a reference in our DFT code, 2 runs (2 atoms): 7 to 17 s each on 8 vCPUs (AMD EPYC).", "r²SCAN single point, with a search for lower states, in our DFT code, 4 runs (54 atoms): 20 to 73 s each on 8 vCPUs (AMD EPYC, Intel Xeon).", "r²SCAN single point of a reference in our DFT code, 2 runs (2 atoms): 3 s each on 8 vCPUs (AMD EPYC)."]}